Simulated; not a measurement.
{"formula": "Ca6Au5Sn", "space_group": "Immm", "property": "Mössbauer parameters", "of": {"nucleus": "197Au"}, "method": {"name": "r²SCAN", "program": "dft", "known_error": "Those of linear gold(I) were 11 to 38% too small, and those of square-planar gold(III) up to 1.9 mm/s off, most of all where the measured one is near zero."}, "notes": ["Spin–orbit coupling is left out, which can move the gradients at and beside Au and Sn. In our tests it moved some heavy elements' by next to nothing, and Bi's in Bi₂Se₃ by over half.", "Where the asymmetry is near 1, the signs and Vzz's axis say little.", "The line was fitted to shifts from −1.47 to +2.45 mm/s, so one outside that range may be further off."], "caution": "Some of these results are doubtful; see the notes after them.", "values": {"sites": {"Au1": {"isomer_shift_mm_per_s": null, "quadrupole_splitting_mm_per_s": 0.92, "Vzz_1e21_V_per_m2": 8.6, "asymmetry": 0.14, "Vzz_axis": "along a"}, "Au2": {"isomer_shift_mm_per_s": null, "quadrupole_splitting_mm_per_s": -0.36, "Vzz_1e21_V_per_m2": -2.96, "asymmetry": 0.96, "Vzz_axis": "along b"}, "Au3": {"isomer_shift_mm_per_s": null, "quadrupole_splitting_mm_per_s": 0.26, "Vzz_1e21_V_per_m2": 2.2, "asymmetry": 0.79, "Vzz_axis": "along b"}}}, "structure": {"cell": {"a": 5.074, "b": 7.469, "c": 15.368}, "sites": [["Ca", "4g", 0, 0.2399, 0], ["Ca", "8l", 0, 0.2539, 0.3306], ["Au", "2b", 0, 0.5, 0.5], ["Au", "4i", 0, 0, 0.1672], ["Au", "4j", 0.5, 0, 0.337], ["Sn", "2c", 0.5, 0.5, 0]], "relaxed_in": "r²SCAN", "starting_structure": "a calculated one from the Alexandria database"}, "ground_state": {"method": "r²SCAN", "program": "dft", "energy_above_hull_meV_per_atom": 43, "magnetic_order": "none"}, "notes_on_the_results": {"notes": ["The parameters are for atoms at rest. Velocities are for the γ ray of 77.3 keV. The splitting has the sign of eQVzz, for the ground level's tabulated quadrupole moment Q of +547 mb (Stone, IAEA, INDC(NDS)-0833, 2021). A site's number counts its element's sites in the structure's order.", "At Au1 the isomer shift comes out as +6.61 mm/s.", "At Au2 the isomer shift comes out as +6.61 mm/s.", "At Au2, a coarser mesh of k-points changes the quadrupole splitting by 0.06 mm/s.", "At Au3 the isomer shift comes out as +5.96 mm/s.", "At Au3, a coarser mesh of k-points changes the quadrupole splitting by 0.04 mm/s.", "By Löwdin's projections in the DFT code, Au1's d orbitals hold 9.72 electrons, and dxy + dx²−y² − (dxz + dyz)/2 − dz² is +0.01, with z along the axis of Vzz; Au2's d orbitals hold 9.72 electrons, and dxy + dx²−y² − (dxz + dyz)/2 − dz² is 0.00, with z along the axis of Vzz; Au3's d orbitals hold 9.71 electrons, and dxy + dx²−y² − (dxz + dyz)/2 − dz² is 0.00, with z along the axis of Vzz. These counts move charge from anions to cations, so they compare only between sites with like neighbours, and to about 0.03 electron. A positive imbalance makes Vzz more positive, but uneven p orbitals, which aren't counted, often outweigh it.", "The isomer shift is against a source in Pt, from the density at the nucleus by a straight line that is fitted to the measured shifts of 12 sites. It misses those by nearly a fifth of their range, so the shift isn't given as a value."]}, "run_times": {"this_property": ["r²SCAN single point with electric field gradients (12 atoms, 648 k-points): 3.6 min on 4 vCPUs (Intel Xeon).", "r²SCAN single point with electric field gradients on a coarser k-mesh as a check (12 atoms, 320 k-points): 76 s on 4 vCPUs (Intel Xeon).", "r²SCAN single point (12 atoms, 320 k-points): 15 s on 16 vCPUs (AMD EPYC).", "Together these used 23 vCPU-minutes."]}}